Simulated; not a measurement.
{"formula": "Y4CuGa3", "space_group": "P4/mmm", "property": "plasma frequency and Fermi velocity", "method": {"name": "r²SCAN", "program": "The DFT code and BoltzTraP2 26.3.1", "known_error": "In our tests on 28 metals, its plasma frequencies missed the measured ones by 13% in the median and were mostly too high, most of all in the magnets Fe and FeSn, at 1.7 and 2.6 times the measured."}, "notes": ["BoltzTraP2 interpolated the bands from 275 irreducible k-points. The sums over the Fermi surface are at 300 K, without spin–orbit coupling. The plasma frequency is Drude's, unscreened. All electrons are taken to have one mean free path λ, which isn't calculated. Correlations that make electrons heavier are left out."], "values": {"plasma_frequency_eV": 3.26, "rms_fermi_velocity_1e5_m_per_s": 3.84, "resistivity_times_mean_free_path_1e-16_ohm_m2": 19.9, "lowest_plasma_frequency_eV": 3.16, "highest_plasma_frequency_eV": 3.46, "resistivity_times_mean_free_path_along_best_axis_1e-16_ohm_m2": 19.3, "resistivity_times_mean_free_path_along_worst_axis_1e-16_ohm_m2": 20.1}, "structure": {"cell": {"a": 5, "c": 7.144}, "sites": [["Y", "4i", 0, 0.5, 0.2465], ["Cu", "1a", 0, 0, 0], ["Ga", "1b", 0, 0, 0.5], ["Ga", "1c", 0.5, 0.5, 0], ["Ga", "1d", 0.5, 0.5, 0.5]], "relaxed_in": "r²SCAN", "starting_structure": "a calculated one from the Alexandria database"}, "ground_state": {"method": "r²SCAN", "program": "dft", "energy_above_hull_meV_per_atom": 81, "magnetic_order": "none"}, "notes_on_the_results": {"notes": ["The plasma frequency is 3.16 eV in the ab plane and 3.46 along c, with a root mean square of 3.26. On their own k-mesh, these sums have 0.62 states per eV and atom at the Fermi level.", "The resistivity times λ is 20.1 × 10⁻¹⁶ Ω m² in the ab plane and 19.3 along c, with a harmonic mean of 19.9."]}, "run_times": {"this_property": ["r²SCAN single point with band energies, 2 runs (8 atoms, 256 k-points): 10 s (bands at 50 k-points) and 18 s (bands at 126 k-points) on 4 vCPUs.", "r²SCAN single point with band energies, 3 runs (8 atoms, 256 k-points): from 10 s (bands at 275 k-points) to 11 s (bands at 320 k-points) on 16 vCPUs (AMD EPYC), summing to 32 s.", "BoltzTraP2, band interpolation and Boltzmann transport, 3 runs (8 atoms, 5 bands): from 3 s (50 irreducible k-points) to 5 s (126 irreducible k-points) on 4 vCPUs (AMD EPYC), summing to 12 s.", "Together these used 11 vCPU-minutes."]}}